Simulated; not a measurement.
{"formula": "Ca3Ni4Cu4", "space_group": "I-43m", "property": "optical response and colour of a metal", "method": {"name": "r²SCAN", "program": "dft", "known_error": "In our tests on 21 metals, its reflectance near 633 nm missed the measured one by 4 percentage points in the median, but by 19 to 28 in copper, TiN and AuAl₂, and in an earlier test by 38 in VN."}, "notes": ["The spectrum is that of independent particles, without local fields or spin–orbit coupling. The free electrons' damping isn't calculated, but taken as 0.1 eV. The transitions between bands are smeared by 0.1 eV, and their lifetimes, which would smooth peaks and dips, are left out.", "A reflectance is a flat surface's at normal incidence, and the colour is that of its mirror reflection in daylight. They and ε are means over polarisations. The film is free-standing and has that mean ε, and the sunlight is AM1.5G. The sphere is far smaller than the wavelength, and a value for a range is a mean over photon energy.", "r²SCAN puts the filled d bands of Cu too high, so any transitions from them begin too low, in a true metal by some tenths of an eV."], "caution": "Some of these results are doubtful; see the notes after them.", "structure": {"cell": {"a": 7.199}, "sites": [["Ca", "6b", 0, 0.5, 0.5], ["Ni", "8c", 0.1174, 0.1174, 0.1174], ["Cu", "8c", 0.302, 0.302, 0.302]], "relaxed_in": "r²SCAN", "starting_structure": "a calculated one from the Alexandria database"}, "values": {"unscreened_plasma_energy_of_free_electrons_eV": null, "lowest_plasmon_eV": null, "interband_onset_eV": null, "reflectance_percent": {"450 nm": 56, "550 nm": 57, "633 nm": 60, "650 nm": 60}, "permittivity_at_633_nm": {"ε1": -6.5, "ε2": 16}, "interband_ε2": {"0.5 eV": 32, "0.75 eV": 72, "1 eV": 82, "1.25 eV": 39, "1.5 eV": 25, "2 eV": 16, "3 eV": 8.6, "5 eV": 4.9}, "plasmonic_quality_−ε1/ε2_at_633_nm": 0.4, "colour_CIELAB": {"L*": 81, "a*": 2, "b*": 2, "C*": 2}, "sunlight_absorbed_by_an_opaque_piece_percent": 36, "daylight_through_a_10_nm_film_percent": 30, "absorption_of_a_small_sphere_in_water_um2_per_um3": {"400 to 700 nm": 22, "700 to 1350 nm": 4.3}, "mean_interband_ε2_from_800_to_2500_nm": 54}, "ground_state": {"method": "r²SCAN", "program": "dft", "energy_above_hull_meV_per_atom": 61, "magnetic_order": "none"}, "notes_on_the_results": {"notes": ["In this method it is a semimetal, whose few free carriers depend on how the Fermi level is smeared. Their plasma energy comes out about 1.4 eV, which is too rough to count as a value, and the plasmon gets none either.", "Up to 8 eV, the mean ε₂ of the transitions between bands has a local peak of 82 at 0.9 eV. It is already over 1 at 0.3 eV, the lowest energy that is looked at, so no onset is given.", "The absorption of a small sphere of it in water has no strong, clear peak between 0.5 and 5 eV, but rises to 87 μm² per μm³ by 5 eV. The sphere's plasmon needs ε₁ near −3.5 and a small ε₂."]}, "run_times": {"this_property": ["r²SCAN single point with independent-particle optics (11 atoms, 7×7×7 k-mesh, 181 bands, k·p interpolation between the k-points): 3.6 min on 4 vCPUs (Intel Xeon)."]}}